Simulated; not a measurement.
{"formula": "CaHf4N5", "space_group": "R-3m", "property": "Bader charges", "method": {"name": "r²SCAN, with Bader's analysis of the density", "program": "our DFT code", "known_error": "In our tests on over 100 crystals, our DFT code's and VASP's mean charges of an element differed by 0.01 e in the median, and by about 0.3 e at most, in perchlorates, where our DFT code's match a calculation with all the electrons."}, "notes": ["Sites are numbered by element in the order of the structure's list, and are given only where an element's atoms differ by 0.05 e or more.", "A Bader charge is not an oxidation state: in a salt it's usually smaller, and in an alloy it also counts how the atoms share the space.", "Our own script averages the atoms' charges, and gives any maximum of the density on a bond between two like atoms of a non-metal or metalloid to those atoms.", "Electrons between the atoms, as in an electride, count as an atom's unless the density has a maximum there.", "The values leave out spin–orbit coupling."], "structure": {"cell": {"a": 3.229, "c": 40.2}, "sites": [["Ca", "3a", 0, 0, 0], ["Hf", "6c", 0, 0, 0.1987], ["Hf", "6c", 0, 0, 0.4023], ["N", "3b", 0, 0, 0.5], ["N", "6c", 0, 0, 0.1019], ["N", "6c", 0, 0, 0.2934]], "relaxed_in": "r²SCAN", "starting_structure": "a calculated one, made by putting other elements into a structure from the Materials Project or the Crystallography Open Database and relaxing it with the learned potential PET-OMat"}, "values": {"mean_charges_e": {"Ca": 1.39, "Hf": 2.12, "N": -1.97}, "charges_of_unlike_sites_e": {"Hf1": 2.02, "Hf2": 2.21, "N1": -2.03, "N2": -2.0, "N3": -1.91}, "mean_basin_volumes_Å3": {"Ca": 11.4, "Hf": 11.0, "N": 13.1}}, "ground_state": {"method": "r²SCAN", "program": "our DFT code", "energy_above_hull_meV_per_atom": 18, "magnetic_order": "none"}, "run_times": {"this_property": ["Our DFT code, r²SCAN single point with Bader charges (10 atoms, 675 k-points): 25 s on 4 vCPUs (AMD EPYC)."]}}